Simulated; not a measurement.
{"formula": "ScZr2Rh9", "space_group": "P4/mmm", "property": "electric field gradients and quadrupole couplings", "method": {"name": "r²SCAN", "program": "dft", "known_error": "In our tests on 74 crystals, 83 quadrupole couplings of various elements lay typically 10% from the measured ones, and within 25% four times in five, though small ones can be far off."}, "notes": ["The gradients are for atoms at rest. Vzz is the tensor's principal value of largest size. A coupling is the size of eQVzz/h, for the isotope's tabulated quadrupole moment Q (Stone, IAEA, INDC(NDS)-0833, 2021). A site's number counts its element's sites in the structure's order."], "caution": "Some of these results are doubtful; see the notes after them.", "values": {"sites": {"Sc": {"Vzz_1e21_V_per_m2": 0.21, "asymmetry": 0.0, "Vzz_axis": "along c", "isotope": "45Sc", "quadrupole_coupling_size_MHz": 1.1, "highest_NQR_line_MHz": 0.236}, "Zr": {"Vzz_1e21_V_per_m2": -0.17, "asymmetry": 0.0, "isotope": "91Zr", "quadrupole_coupling_size_MHz": 0.715, "highest_NQR_line_MHz": 0.215}, "Rh1": {"Vzz_1e21_V_per_m2": -3.89, "asymmetry": 0.0}, "Rh2": {"Vzz_1e21_V_per_m2": -4.59, "asymmetry": 0.09}, "Rh3": {"Vzz_1e21_V_per_m2": -5.08, "asymmetry": 0.0}, "Rh4": {"Vzz_1e21_V_per_m2": -5.03, "asymmetry": 0.09}}}, "structure": {"cell": {"a": 3.92, "c": 11.747}, "sites": [["Sc", "1a", 0, 0, 0], ["Zr", "2g", 0, 0, 0.3318], ["Rh", "1c", 0.5, 0.5, 0], ["Rh", "2e", 0, 0.5, 0.5], ["Rh", "2h", 0.5, 0.5, 0.333], ["Rh", "4i", 0, 0.5, 0.1653]], "relaxed_in": "r²SCAN", "starting_structure": "a guess, made by putting other elements into another crystal's structure, and relaxing or resizing it with learned potentials"}, "ground_state": {"method": "r²SCAN", "program": "dft", "energy_above_hull_meV_per_atom": 2, "magnetic_order": "none"}, "notes_on_the_results": {"notes": ["At Zr, Rh1, Rh2, Rh3 and Rh4, a coarser mesh of k-points may change the gradient by up to a quarter, or by 0.04 × 10²¹ V/m² where it is small."]}, "run_times": {"this_property": ["r²SCAN single point with electric field gradients (12 atoms, 1,024 k-points): 8 s on 16 vCPUs (AMD EPYC).", "r²SCAN single point with electric field gradients (12 atoms, 486 k-points): 26 s on 4 vCPUs (AMD EPYC).", "Together these used 3.9 vCPU-minutes."]}}